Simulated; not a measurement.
{"formula": "Ga4AlSb5", "space_group": "R3m", "property": "point defect", "of": {"defect": "Nd on Ga's site", "site": ["Ga", "3a", 0, 0, 0.2004]}, "method": {"name": "r²SCAN+rVV10 supercell at one k-point, searched from several starting structures in PBEsol, corrected for its size, and set against HSE06's band edges, with the 4f electrons of Nd held in the core, as many as Nd³⁺ has", "program": "VASP 6.6.1, with our DFT code for the band edges and the permittivity, and pydefect 0.10.1 for the correction", "known_error": "This sort of defect wasn't checked systematically, but donors' levels deeper than 0.1 eV were 0.4 eV from measured ones on average, and anion vacancies' 0.6 eV; any level at which the 4f shell of Nd gains or loses an electron is missing, and so is any charge that needs one; formation energies were 0.5 eV off for Schottky and Frenkel pairs, nearly all in halides, and a like calculation of neutral oxygen vacancies was 0.8 eV off."}, "notes": ["Charges from +2 to −2 were calculated, in a supercell of 70 atoms whose images lie 11.4 Å apart. There, at one mean-value k-point, away from Γ, VASP relaxed 23 defect structures with PBEsol, and then, with r²SCAN+rVV10, the best at each charge that the defect held. A relaxation stops, often at its first step in the second functional, once it is predicted to gain under 4 meV more in the first or 8 meV in the second, and that gain is counted. One that runs out of steps may have up to 50 meV left. The size correction (after Kumagai and Oba) uses a static permittivity of 15.0 to 15.2 by axis. Of three sites it is on the one that is lowest at a charge of 0, by 0.09 and 0.10 eV in PBEsol. Its other charges were started only there, and on another site its levels may differ. Of the four sites that Ga has, only three were calculated.", "The 4f electrons of Nd are held in the core, so any band edge, level or trapping that they would bring is left out.", "The remaining notes are on the crystal's structure and ground state.", "Without spin–orbit coupling, a narrow gap in r²SCAN+rVV10 of a compound of Sb, Te, Hg or Tl can be too wide as well as too narrow.", "With spin–orbit coupling a gap in r²SCAN+rVV10 is usually too narrow, so it needn't be nearer the real one than the gap without."], "structure": {"cell": {"a": 4.325, "c": 52.961}, "sites": [["Ga", "3a", 0, 0, 0], ["Ga", "3a", 0, 0, 0.2004], ["Ga", "3a", 0, 0, 0.3998], ["Ga", "3a", 0, 0, 0.6002], ["Al", "3a", 0, 0, 0.8], ["Sb", "3a", 0, 0, 0.0499], ["Sb", "3a", 0, 0, 0.2503], ["Sb", "3a", 0, 0, 0.4498], ["Sb", "3a", 0, 0, 0.6501], ["Sb", "3a", 0, 0, 0.8504]], "relaxed_in": "r²SCAN+rVV10", "starting_structure": "a guess, made by putting other elements into another crystal's structure, and relaxing or resizing it with learned potentials"}, "values": {"host_band_gap_eV": 0.96, "stable_charges": [0], "transition_levels": [], "formation_energy_with_fermi_level_at_valence_band_top_eV": {"+2": 3.04, "+1": 2.71, "0": 2.44, "-1": 3.84, "-2": 5.2}, "formation_energy_with_fermi_level_in_mid_gap_eV": 2.44, "growth_for_these_energies": {"favours_the_defect": "most", "chemical_potentials_from_elements_at_0_K_eV": {"Nd": -2.86, "Ga": -0.38}, "in_equilibrium_with": ["solid GaSb from the Materials Project", "solid NdSb from the Materials Project"]}}, "ground_state": {"method": "r²SCAN+rVV10", "program": "our DFT code", "energy_above_hull_meV_per_atom": 1, "magnetic_order": "none"}, "notes_on_the_results": {"notes": ["Aligned by the mean electrostatic potential, HSE06's valence-band top lies 0.15 eV below r²SCAN+rVV10's, and its conduction-band bottom 0.21 eV above r²SCAN+rVV10's, whose gap is 0.60 eV with the supercell's settings. These values leave out spin–orbit coupling, which narrows the ground state's gap by 0.21 eV. Unless it is said below, a deep level stays put while those edges move, so its depth changes by that edge's shift.", "The defect is neutral at every Fermi level, with no level in the gap. No positive state was found to be stable in the gap (though the crossing (+1/0) lies only 0.27 eV inside the valence band). No negative state was found to be stable in the gap (though the crossing (0/−1) lies only 0.44 eV inside the conduction band).", "At a charge of 0, it has 3 Sb at 2.96 Å and 3 Ga at 3.33 Å, where Ga had 4 Sb at 2.65 Å (of which 1 Sb is now 3.64 Å away), and lies 1.5 Å off the site.", "At a charge of +2 it or the atoms near it can rearrange, but the best such structure that was found misses being stable by 0.60 eV where it comes nearest: it has 6 Sb at 2.99 to 3.60 Å and 3 Ga at 3.11 to 3.14 Å, where Ga had 4 Sb at 2.65 Å (of which 1 Sb is now 4.08 Å away), and lies 1.9 Å off the site.", "At a charge of +1, −1 and −2, where it isn't stable, the last carriers may be the band's own, which only so small a cell holds near the defect. An electron that might trap itself beside it wasn't sought. Only the nearest neighbours are listed, so longer bonds may be left out."]}, "run_times": {"this_property": ["Our DFT code, r²SCAN single point, 2 runs (10 atoms): 9 s (49 k-points) and 15 s (169 k-points) on 4 vCPUs (AMD EPYC).", "Our DFT code, r²SCAN single point with band energies, 3 runs (10 atoms, 100 k-points): from 14 s (bands at 7 k-points) to 27 s (bands at 55 k-points) on 4 vCPUs (AMD EPYC), summing to 57 s.", "Our DFT code, HSE06 single point with band energies (10 atoms, 64 k-points, bands at 2 k-points): 2.0 min on 16 vCPUs (AMD EPYC).", "Our DFT code, r²SCAN DFPT Γ-point phonons, permittivity and Born charges with their ground state (10 atoms, 169 k-points, further k-points of its own for the field's response): 4.4 min on 16 vCPUs (AMD EPYC).", "pydefect, finite-size charge corrections, 21 runs: 2 to 3 s each on 4 vCPUs (AMD EPYC), summing to 46 s.", "Its runs, timed or not, include those on the perfect crystal, and any on an element, but not those behind its hull of competing phases."]}}